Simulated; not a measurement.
{"what": "Modifying a surface, as before an etch: added H, on 4H-SiC(0001), with one H on each top Si atom", "coverage": "4 H atoms in the cell, which is 4.1 per nm², or 1/3 for each (1×1) cell of the unreconstructed face", "series": "The coverage changes, through 2, 4, 6, 8 and 12 in the cell.", "method": "Plane-wave PAW DFT in our DFT code, with a smooth cutoff centred on 570 eV, a Γ-centred 3×3 mesh, a dipole correction, and Gaussian smearing of 0.02 eV, extrapolated to zero. Slabs and gases were relaxed in r²SCAN+rVV10. RPBE, rev-vdW-DF2 and HSE06 are single points on the r²SCAN+rVV10 structures and lattice, and of those only rev-vdW-DF2 has dispersion. The cell keeps the untreated lattice, so a modified layer can be strained. Energies have no zero-point, thermal or spin–orbit terms, and none is a barrier. Each slab's energy had a search for lower electronic states, spin-polarised ones included (a lighter one in HSE06). Each gas is the lowest of a few shapes, in each functional's own lowest spin, which needn't be the measured ground state.", "starting_surface": "C₄₈H₂₄Si₄₈, over 98.3 Å². The slab was cut from the bulk crystal, with 4 bilayers and an H-capped back. The lowest bilayer and its H are held. It ends on a hexagonally stacked bilayer, which is one of this polytype's two sorts of terrace.", "search": "Basin hopping with short anneals, on the learned potentials PET-MAD-XS and PET-MAD-S (1.6), which have no spin, tried 6,538 structures, with the added atoms on the surface, in its bonds and beneath it. From the lowest, 400 more were tried on another learned potential. The surface's own atoms could move, but none was added or lost. A structure didn't count if a molecule had come off (but for a hydride that hydrogen bonds hold), if two like added atoms had bonded, if one lay among the held atoms, or if it stood over 6 Å above the starting top. DFT calculated 18 of them and relaxed 9, with PET-MAD-S choosing the optimiser's steps. DFT ranked them without spin, apart from the few that had a search for lower states, and then tried 2 of the others again with spin. The lowest in this cell needn't be the real surface's form, nor one that it can reach.", "known_errors": "This kind's check against measurements passed for structures, and missed for energies and levels. In r²SCAN+rVV10, 25 bond lengths of adatoms on metals, Si and Ge were off by a mean 1.3% (0.03 Å), and the commonest site was right in all 30 layers, though for I on Ni(100) the lowest structure was a rebuilt one, and not the measured overlayer. It overbound H, O, Cl and I on metals by a mean 12% of the bond to the free atom (0.41 eV in 14 cases, against a mark of 8%), and by 28% in the four with a halogen. On those 14, rev-vdW-DF2 erred by 12% and RPBE by 5%. They take the lowest calculated coverage, which can be below the measured one. In r²SCAN+rVV10, eight changes of a work function, ionisation energy or electron affinity were off by a mean 38% (0.51 eV, against a mark of 25%), and 11 of 12 measured signs were right. The largest error was 87% (2.6 eV), for O on diamond, where the search found a rebuilt layer that the real surface needn't have. No binding energy was checked on a semiconductor. Against nine measured enthalpies of reactions among main-group gases, the bare electronic energies were off by a mean 2% (0.16 eV) in r²SCAN+rVV10, 8% in RPBE, 5% in rev-vdW-DF2 and 2% in HSE06. Against four of tungsten's fluorides, which also lack spin–orbit coupling, r²SCAN+rVV10 overbound by a mean 7% (0.9 eV). Removal energies haven't been checked against measurements, and aren't etch rates. They can jump by several eV between coverages, with how well the hole heals. Of about 1,600 whose remaining atoms another calculation also reached, a fifth were over 10% lower with the rest in its lowest known form. RPBE's removal energies can be far below the others'. In one test each on Si, TiN and HfO₂, relaxing the slabs in RPBE at its own volume raised them by 1, 5 and 19% (up to 0.65 eV), which closed under a fifth of that difference. A second search, twice as hard and from another seed, ended over 0.05 eV a cell above or below the first in 3 of 78 plain overlayers, and in 33 of 76 rebuilt layers. Those 33 differed by a median 3% of the mean reaction energy (0.04 eV), and four by over 10%. On the same structures and one k-point, VASP differed from our DFT code by a mean 0.7% in both 173 reaction energies (0.01 eV) and 100 removal energies (0.03 eV). Lower structures can still have been missed. A rebuilt layer's shift of levels depends on the structure that its search ended in, which all the methods share. In 76 such layers a second search moved it by a mean 22% (0.24 eV) in r²SCAN+rVV10, and by up to 2 eV, with a change of sign. It moved 78 plain overlayers' shifts by a mean 4%, and seven of those by 0.05 to 0.5 eV.", "lowest_structure_in_r²SCAN+rVV10": "Back bonds broken in the cell: 5. Added atoms that lie beneath a neighbour: 0. Atoms other than H, N, O, S and halogens that lie over 1.2 Å from the starting places that they best match: 1 C (up to 3.9 Å; 1 lifted by over 1.5 Å, and at most 3.8) and 1 Si (up to 2.5 Å). New bonds among the surface's own atoms: 3 Si–Si.", "reaction_energies_eV (negative is downhill)": [{"reaction": "1/2 H₂(g) → H(surface)", "mean_from_the_starting_surface": {"r²SCAN+rVV10": 0.47, "RPBE": 0.39, "rev-vdW-DF2": 0.45, "HSE06": 0.41}, "methods_on_its_sign": "they agree", "mean_from_2_to_4_in_the_cell": {"r²SCAN+rVV10": 0.23, "RPBE": 0.07, "rev-vdW-DF2": 0.22, "HSE06": 0.12}}, {"reaction": "H(g) → H(surface)", "mean_from_the_starting_surface": {"r²SCAN+rVV10": -1.87, "RPBE": -1.9, "rev-vdW-DF2": -1.98, "HSE06": -1.85}, "methods_on_its_sign": "they agree"}], "taking_off_an_atom": {"about": "The energy to take one atom of the surface into the gas, alone or with ligands from within 5 Å. PET-MAD-S ranked up to 12 unlike atoms that have enough within that reach, mostly with only their own and the nearest others, and DFT relaxed what the easiest of those left behind. That had no further search, so each value is an upper bound on its reaction's energy in this cell. A lone atom was taken from a modified site. Bonds and moves are net changes, since a like atom can drop into the hole. Only these products were tried.", "from_this_surface": [{"leaves_as": "SiH₄(g)", "its_unpaired_electrons_in_r²SCAN+rVV10": 0, "energy_eV": {"r²SCAN+rVV10": 1.46, "RPBE": 1.27, "rev-vdW-DF2": 1.5, "HSE06": 1.38}, "methods_on_the_sign": "they agree", "bonds_cut": {"C–H": 3, "Si–Si": 2, "C–Si": 1}, "net_bonds_gained_by_the_rest": {"C–Si": 3}, "its_ligands": "It had 1 of its 4 ligands, and took 3 from other atoms.", "atoms_tried": 11, "largest_move_of_the_rest_Å": 3.91}, {"leaves_as": "CH₄(g)", "its_unpaired_electrons_in_r²SCAN+rVV10": 0, "energy_eV": {"r²SCAN+rVV10": 1.81, "RPBE": 1.38, "rev-vdW-DF2": 1.62, "HSE06": 1.67}, "methods_on_the_sign": "they agree", "bonds_cut": {"Si–H": 1, "C–Si": 1}, "its_ligands": "It had 3 of its 4 ligands, and took 1 from other atoms.", "atoms_tried": 10, "largest_move_of_the_rest_Å": 0.7, "with_the_rest_in_its_lowest_known_form": {"about": "Another calculation reached a lower structure of the remaining atoms, by taking CO₂ off the surface with added O (2 in the cell). Getting there from this one may take several hops, which weren't calculated.", "energy_eV": {"r²SCAN+rVV10": 1.23, "RPBE": 0.82, "rev-vdW-DF2": 1.02, "HSE06": 1.18}}}], "from_the_starting_surface": [{"leaves_as": "SiH(g)", "its_unpaired_electrons_in_r²SCAN+rVV10": 1, "energy_eV": {"r²SCAN+rVV10": 8.94, "RPBE": 7.86, "rev-vdW-DF2": 8.6, "HSE06": 8.72}, "methods_on_the_sign": "they agree", "bonds_cut": {"C–Si": 3, "Si–H": 2}, "net_bonds_gained_by_the_rest": {"C–H": 1}, "its_ligands": "It had 1 of its 1 ligand, but by the net change it left 1 of those behind, and took 1 from other atoms.", "atoms_tried": 1, "largest_move_of_the_rest_Å": 1.93}]}, "the_modified_layer": {"about": "All in r²SCAN+rVV10, as means over each group. For the surface's own atoms, two numbers are the values before and after the modification. Bonds are judged by distance. A back bond joins two of the starting surface's atoms, other than H and terminal groups, and counts as broken once it's 25% longer or another atom has gone into it. ICOHP (more negative for a stronger covalent bond, and not a bond energy) and the bond order ICOBI come from our DFT code's own, still provisional projection, and compare only between bonds of the same elements. Bader's charges are left out where their basins are in doubt. Löwdin's depend on the projection, and show only trends. The starting surface already has atoms like the added ones, so which count as added, here and in the structure, goes only by matching their places, and differs from the net change. That also counts any contact that has only slipped across our limit for a bond, with hardly a move.", "added_atoms": [{"atoms": "4 H, bonded to 1 C", "height_over_those_Å": 0.36, "Bader_charge_e": 0.02, "Löwdin_charge_e": 0.2, "H–C": {"length_Å": 1.089, "ICOHP_eV": -8.56, "ICOBI": 0.91}}], "net_change_in_the_count_of_H_atoms, by_their_bonds_to_atoms_other_than_H": {"H on C": 5, "H on Si": -1}, "lowest_and_highest_added_atom_over_the_starting_top_Å": [-1.73, 2.34], "mean_distance_to_the_nearest_like_added_atom_Å": {"H": 1.69}, "the_surface's_atoms": [{"atoms": "2 C, bonded to 1 H of the added atoms", "rise_Å": 0.0, "Bader_charge_e": [-2.89, -2.2], "change_of_Löwdin_charge_e": 0.07, "back_bonds_an_atom": {"before": 4.0, "kept": 3.0, "broken": 1.0}, "kept_back_bonds": {"to": "Si", "length_Å": [1.883, 1.868], "ICOHP_eV": [-7.08, -7.26], "ICOBI": [0.839, 0.853]}}, {"atoms": "1 lifted C, bonded to 2 H of the added atoms", "rise_Å": 3.79, "Bader_charge_e": [-2.89, -0.75], "change_of_Löwdin_charge_e": 0.29, "back_bonds_an_atom": {"before": 4.0, "kept": 1.0, "broken": 3.0}, "kept_back_bonds": {"to": "Si", "length_Å": [1.879, 1.875], "ICOHP_eV": [-7.02, -7.2], "ICOBI": [0.842, 0.948]}}], "broken_back_bonds_in_the_cell": 5}, "levels_eV": {"about": "The edges are the highest filled and lowest empty levels on the mesh, from the vacuum over the top face. The whole slab's are often states of its untreated back, so the upper half's take only levels with a third or more of their weight above about the starting slab's middle, and can jump by 1 eV or more as a level crosses that share. They are a thin slab's, which may be surface states, and aren't the bulk's ionisation energy or electron affinity.", "edges": {"r²SCAN+rVV10": {"before": {"whole_slab": [-6.13, -3.29], "upper_half": [-6.39, -3.29]}, "after": {"whole_slab": [-5.64, -2.86], "upper_half": [-5.84, -2.86]}}, "HSE06": {"before": {"whole_slab": [-6.5, -3.08], "upper_half": [-6.76, -3.08]}, "after": {"whole_slab": [-6.02, -2.65], "upper_half": [-6.18, -2.65]}}}, "rise_of_the_vacuum_level_over_the_held_atoms'_potential": {"r²SCAN+rVV10": -0.48, "RPBE": -0.47, "rev-vdW-DF2": -0.47, "HSE06": -0.47}}, "other_structures": {"others_that_r²SCAN+rVV10_relaxed_to_within_0.01_to_0.2_eV_a_cell": 2}, "structure": {"about": "Relaxed in r²SCAN+rVV10, in Cartesian Å, and without its 60 deepest atoms.", "cell": [[10.652, 0.0, 0.0], [-5.326, 9.225, 0.0], [0.0, 0.0, 30.0]], "added": ["H 6.28 0.35 15.10", "H 6.51 1.95 14.40", "H 2.10 6.94 11.11", "H 3.51 7.72 11.03"], "others": ["H 7.91 1.00 14.89", "C 6.92 0.95 14.45", "H 2.33 8.05 12.86", "H -1.29 9.19 12.85", "H -0.08 6.05 12.79", "H 2.64 4.54 12.77", "H 2.52 1.63 12.77", "H 5.31 6.08 12.77", "H -2.81 7.52 12.76", "H 10.62 0.04 12.75", "H 5.34 3.08 12.75", "Si 7.02 0.17 12.75", "H 7.93 4.50 12.74", "H -0.08 3.00 12.73", "Si -0.38 9.18 11.66", "Si -0.08 6.07 11.30", "Si 2.60 1.54 11.28", "Si -2.73 7.60 11.28", "Si 2.62 4.56 11.28", "Si 5.31 6.09 11.27", "Si 5.33 9.21 11.26", "Si 5.30 3.03 11.26", "Si 7.94 4.51 11.25", "Si -0.07 3.02 11.24", "Si 7.88 1.28 10.92", "C -0.93 7.64 10.71", "C 4.38 1.51 10.71", "C -3.56 9.19 10.67", "C 1.67 6.04 10.66", "C 4.40 4.57 10.65", "C 4.53 7.66 10.64", "C -0.95 4.55 10.64", "C 7.07 6.06 10.64", "C 1.71 3.05 10.64", "C 7.06 2.97 10.61", "C 9.73 1.47 10.59", "Si 7.16 0.08 8.82", "Si -0.88 7.69 8.81", "Si 4.43 1.52 8.80", "Si 1.76 6.15 8.79", "Si -3.55 9.21 8.77", "Si 4.45 7.68 8.76", "Si 4.42 4.60 8.76", "Si 7.09 6.13 8.75", "Si 1.76 3.07 8.75", "Si -0.90 4.60 8.75", "Si 7.09 3.07 8.72", "Si -0.87 1.53 8.71", "C 5.35 0.00 8.19", "C 2.66 7.70 8.19", "C -2.66 7.68 8.15", "C -0.01 6.15 8.14", "C 2.66 1.53 8.14", "C 2.65 4.62 8.13", "C 5.31 3.06 8.13", "C 5.32 6.14 8.12", "C 5.33 9.21 8.11", "C 7.98 4.61 8.11", "C 0.00 3.08 8.10", "C 8.01 1.57 8.06"]}, "run_times": ["r²SCAN+rVV10 relaxation of the starting surface in our DFT code, with other functionals' single points (120 atoms): 1,669 s on 16 vCPUs (Intel Xeon).", "r²SCAN+rVV10 relaxations of a gas in our DFT code, with other functionals' single points, 5 runs (1 to 5 atoms): 29 to 682 s each on 8 vCPUs (AMD EPYC).", "relaxations with the treatment undone, on the learned potential PET-MAD-S (1.6): 31 s on 16 vCPUs (Intel Xeon 6975P-C).", "r²SCAN+rVV10 relaxations of the surfaces that products leave behind, in our DFT code, with other functionals' single points, 3 runs (118 to 119 atoms): 731 to 1,435 s each on 16 vCPUs (AMD EPYC, Intel Xeon).", "HSE06 single points in our DFT code, from r²SCAN+rVV10's states, 2 runs (120 to 124 atoms): 1,717 to 3,601 s each on 32 vCPUs (AMD EPYC 9755, Intel Xeon).", "HSE06 single points in our DFT code, from r²SCAN+rVV10's states (118 atoms): 40 s on one H100.", "basin hopping on the learned potentials PET-MAD-XS and PET-MAD-S (1.6), 2 runs (124 atoms): 1,522 to 2,198 s each on 16 vCPUs (AMD EPYC).", "random changes to structures, with no calculation, 2 runs: 10 to 14 s each on 4 vCPUs (Intel Xeon).", "relaxations with a learned potential, and not DFT, 2 runs (124 atoms): 28 to 36 s each on one shared H100.", "r²SCAN+rVV10 relaxations of a coverage's candidates in our DFT code, with other functionals' single points, 2 runs (124 atoms): 1,023 to 1,495 s each on 16 vCPUs (AMD EPYC, Intel Xeon 6975P-C)."]}